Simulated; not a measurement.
{"formula": "Zr2N2S", "space_group": "P-3m1", "property": "phonon spectrum", "method": {"name": "harmonic phonons by finite displacements in r²SCAN", "program": "The DFT code for the forces and phonopy 4.13 for the interpolation, with our own scripts for the force constants and sums", "known_error": "In our tests of r²SCAN on insulators without moments, the highest optical frequency at Γ, without any longitudinal shift, was typically 1.3% from the measured one (91 crystals) and the entropy at 298 K 1.2% (62), with nine in ten within about 6 and 4%, but one soft polar mode was 30% too low."}, "notes": ["The force constants are from frozen waves at 8 distinct wavevectors, on a superlattice that is at least 12 Å across.", "The LO–TO splitting is from Born charges and ε∞ found by perturbation theory with r²SCAN.", "The optical frequencies at Γ are without the shift of the longitudinal modes.", "The sums over the modes are given whether or not the crystal survives to each temperature, and leave out anharmonicity and thermal expansion.", "An instability between the calculated wavevectors could be missed, as could a weak one to a uniform strain.", "The Debye temperature is that of a Debye spectrum with the same mean frequency, and can lie far from the usual one, which rests on the sound waves.", "The dispersion's lines are in the reciprocal axes of the conventional cell, and run from Γ up to the wave that doubles the primitive cell. A point with * is interpolated, which is least sure for the lowest branches, and can make a real mode imaginary. At ζ = 0 the longitudinal modes have their shift for that direction.", "The remaining notes are on the crystal's structure and ground state.", "A real form can lie above another if it is made at high pressure or temperature. DFT can also misrank two forms, as r²SCAN puts rutile above anatase, and hcp Co above bcc."], "values": {"has_imaginary_modes": false, "highest_frequency_cm-1": 704, "optical_frequencies_at_gamma_cm-1": [163, 163, 183, 183, 243, 276, 491, 491, 547, 580, 587, 587], "highest_longitudinal_frequency_at_gamma_cm-1": 690, "frequencies_at_zone_boundary_cm-1": {"A": [79, 79, 138, 138, 143, 188, 188, 212, 358, 500, 500, 580, 582, 582, 652], "L": [128, 144, 184, 196, 198, 240, 250, 281, 321, 423, 447, 480, 581, 670, 692], "M": [137, 175, 175, 187, 208, 237, 246, 294, 297, 421, 454, 469, 582, 657, 704]}, "dispersion_cm-1": {"(ζ, 0, 0)": {"ζ = 0": [0, 0, 0, 163, 163, 183, 217, 243, 276, 491, 547, 580, 587, 587, 690], "ζ = 1/8*": [48, 54, 94, 167, 186, 187, 224, 244, 268, 484, 511, 567, 584, 618, 692], "ζ = 1/4": [91, 105, 169, 177, 197, 228, 235, 243, 263, 458, 470, 536, 584, 649, 696], "ζ = 3/8*": [124, 147, 184, 189, 206, 237, 242, 275, 283, 430, 449, 498, 584, 659, 700], "ζ = 1/2": [137, 175, 175, 187, 208, 237, 246, 294, 297, 421, 454, 469, 582, 657, 704]}, "(ζ, ζ, 0)": {"ζ = 0": [0, 0, 0, 163, 163, 183, 217, 243, 276, 491, 547, 580, 587, 587, 690], "ζ = 1/6*": [102, 120, 177, 194, 203, 234, 235, 251, 261, 455, 459, 521, 584, 660, 689], "ζ = 1/4": [137, 151, 176, 217, 230, 240, 249, 275, 280, 412, 439, 476, 593, 680, 681], "ζ = 1/3*": [147, 164, 164, 231, 231, 251, 254, 285, 285, 388, 447, 447, 598, 683, 683], "ζ = 1/2": [137, 175, 175, 187, 208, 237, 246, 294, 297, 421, 454, 469, 582, 657, 704]}, "(0, 0, ζ)": {"ζ = 0": [0, 0, 0, 163, 163, 183, 183, 276, 346, 491, 491, 580, 587, 587, 650], "ζ = 1/8*": [27, 27, 44, 160, 160, 184, 184, 268, 348, 492, 492, 580, 586, 586, 650], "ζ = 1/4*": [52, 52, 87, 152, 152, 186, 186, 250, 353, 495, 495, 580, 585, 585, 651], "ζ = 3/8*": [71, 71, 124, 143, 143, 188, 188, 226, 357, 499, 499, 580, 583, 583, 652], "ζ = 1/2": [79, 79, 138, 138, 143, 188, 188, 212, 358, 500, 500, 580, 582, 582, 652]}}, "density_of_states": {"bin_width_cm-1": 40, "percent_of_modes": [0, 1, 4, 9, 13, 14, 13, 5, 0, 1, 3, 9, 5, 2, 7, 1, 6, 6]}, "mean_frequency_cm-1": 344, "mean_frequency_by_element_cm-1": {"Zr": 210, "N": 535, "S": 231}, "debye_temperature_of_the_mean_frequency_K": 660, "widest_gap_cm-1": 24, "branch_groups": [{"branches": 9, "range_cm-1": [0, 358], "kinetic_energy_percent": {"Zr": 64, "S": 32}}, {"branches": 6, "range_cm-1": [382, 704], "kinetic_energy_percent": {"N": 94}}], "zero_point_energy_meV_per_atom": 64.0, "vibrational_free_energy_meV_per_atom": {"50 K": 64, "100 K": 63, "200 K": 54, "298 K": 38, "600 K": -49, "1000 K": -220}, "vibrational_entropy_J_per_K_mol_atoms": {"50 K": 0.8, "100 K": 4.2, "200 K": 12.4, "298 K": 19.5, "600 K": 34.6, "1000 K": 46.8}, "isochoric_heat_capacity_J_per_K_mol_atoms": {"50 K": 2.3, "100 K": 8.1, "200 K": 15.6, "298 K": 19.4, "600 K": 23.3, "1000 K": 24.3}, "isochoric_specific_heat_at_298_K_J_per_g_K": 0.401, "mean_on_site_force_constant_N_per_m": {"Zr": 285, "N": 250, "S": 108}, "rms_displacement_along_one_axis_at_298_K_Å": {"Zr": 0.058, "N": 0.067, "S": 0.075}, "rms_displacement_along_one_axis_at_0_K_Å": {"Zr": 0.032, "N": 0.051, "S": 0.049}, "rms_displacement_by_axis_at_298_K_Å": {"Zr": {"c": 0.059, "perpendicular to c": 0.057}, "N": {"c": 0.066, "perpendicular to c": 0.068}, "S": {"c": 0.069, "perpendicular to c": 0.078}}}, "structure": {"cell": {"a": 3.618, "c": 6.439}, "sites": [["Zr", "2d", "1/3", "2/3", 0.296], ["N", "2d", "1/3", "2/3", 0.6342], ["S", "1a", 0, 0, 0]], "relaxed_in": "r²SCAN", "starting_structure": "a measured one from the Crystallography Open Database"}, "ground_state": {"method": "r²SCAN", "program": "dft", "energy_above_hull_meV_per_atom": 11, "magnetic_order": "none"}, "notes_on_the_results": {"notes": ["The zone's boundary is listed only where a wave doubles the cell. The softest mode there has 89% of its kinetic energy on Zr and 11% on N, and moves the atoms mostly perpendicular to c. Zr moves furthest.", "The remaining notes are on the crystal's structure and ground state.", "The crystal lies 11 meV per atom above another structure of this formula, a measured one (COD 4124514) in space group P6_3/mmc.", "At its size, the gap in r²SCAN is typically 20 to 40% too narrow, by our tests, and can be under half the real one."]}, "run_times": {"this_property": ["r²SCAN single point, 7 runs (5 atoms, 576 k-points): 9 to 23 s each on 4 vCPUs (AMD EPYC), summing to 2.1 min.", "r²SCAN single point, 34 runs: from 9 s to 42 s (both of those: 10 atoms, 288 k-points) on 16 vCPUs (AMD EPYC), summing to 12 min.", "r²SCAN DFPT permittivity and Born charges with their ground state (5 atoms, 243 k-points, further k-points of its own for the field's response): 18 s on 4 vCPUs (AMD EPYC).", "phonopy, phonon spectrum and thermal properties from given force constants (5 atoms): 3 s on 4 vCPUs (AMD EPYC).", "phonopy, phonon density of states from given force constants (5 atoms): 2 s on 4 vCPUs (AMD EPYC).", "phonopy, phonon dispersion from given force constants (5 atoms): 2 s on 4 vCPUs (AMD EPYC).", "Together these used 3.3 vCPU-hours."]}}